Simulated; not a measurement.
{"formula": "CaCuF4", "space_group": "I4/mcm", "property": "vacancy", "of": {"defect": "Ca vacancy", "charge": 0}, "method": {"name": "r²SCAN supercell, relaxed in a fixed cell", "program": "dft", "known_error": "In 25 pure metals the vacancy's energy was 0.3 eV from the measured one on average and up to 1.1 eV off, and five vacancies other than O's in compounds with a gap were 0.2 to 1.1 eV too low; no alloy or metallic compound was checked, and of magnetic compounds only two oxides, whose O vacancies were 0.3 and 0.9 eV too high."}, "notes": ["It is in an antiferromagnetic supercell of 96 atoms that repeats every 10.8 Å.", "In the compound the chemical potential of Ca is at most its element's, and wherever it is lower, the vacancy costs less by as much.", "Only the neutral defect was calculated, though in a crystal with a gap a charged one may cost less.", "The remaining notes are on the crystal's structure and ground state.", "r²SCAN can choose the wrong magnetic order, or give one to a crystal that really has none."], "caution": "Some of these results are doubtful; see the notes after them.", "structure": {"cell": {"a": 5.388, "c": 10.293}, "sites": [["Ca", "4a", 0, 0, 0.25], ["Cu", "4d", 0, 0.5, 0], ["F", "16l", 0.1787, 0.6787, 0.1278]], "relaxed_in": "r²SCAN", "starting_structure": "a measured one from the Crystallography Open Database"}, "values": {"formation_energy_with_its_atom_put_in_its_element_eV": 12.31, "the_same_with_no_atom_moved_eV": 13.69, "element_as": "fcc Ca (space group Fm-3m)", "change_of_net_moment_muB": 0.0}, "ground_state": {"method": "r²SCAN", "program": "dft", "energy_above_hull_meV_per_atom": 0, "magnetic_order": "antiferromagnetic"}, "notes_on_the_results": {"notes": ["Relaxing moves the nearest atoms: 8 F by 0.24 Å outwards.", "The crystal's gap in r²SCAN is 2.34 eV, and the vacancy leaves 2.0 holes in the valence band or near it. Further empty levels lie down to about 0.2 eV under the conduction band. Electrons or holes crowd the band of so small a cell, and an estimate of that, 0.12 eV, has been taken off the energy. Even so, the vacancy's energy can lie 0.5 eV from a lone one's.", "Many real oxides, nitrides and halides trap a hole on one or two anions beside a cation's vacancy, and a functional without exact exchange tends to spread it. So such a vacancy's empty levels may lie much deeper in the gap, and nothing here shows that it is a shallow acceptor.", "A learned potential (PET-OMat) gave DFT its first guess, and found no other low minimum by pushing the atoms around this vacancy. From the undistorted crystal, DFT reached the same energy. Four further starting structures for DFT had a new bond between two of the vacancy's anions. Those gave no clearly lower form.", "The remaining notes are on the crystal's structure and ground state.", "Without a U, the gap in r²SCAN of a compound with moments on an open d shell can be several times too narrow."]}, "run_times": {"this_property": ["The learned potential PET-OMat, relaxations of a supercell with a vacancy (95 atoms, 1 defect position): 58 s on 16 vCPUs (AMD EPYC).", "r²SCAN relaxation in a fixed cell, 7 runs (9 k-points, spin-polarised): from 71 s (96 atoms, 4 steps) to 8.2 min (95 atoms, 16 steps) on 16 vCPUs (Intel Xeon), summing to 31 min.", "r²SCAN single point, 8 runs (95 atoms, spin-polarised): from 63 s to 3.4 min (both of those: 9 k-points) on 16 vCPUs, summing to 13 min.", "r²SCAN single point, 2 runs (24 atoms, spin-polarised): 23 s (36 k-points) and 31 s (64 k-points) on 4 vCPUs (Intel Xeon).", "Together these used 12 vCPU-hours.", "Its runs, timed or not, include those on the perfect crystal, but not any shared ones behind its element's energy."]}}